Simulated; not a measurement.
{"formula": "Na2MnO2", "space_group": "C2/c", "property": "orbital make-up of the electronic states", "method": {"name": "r²SCAN+U (U = 1.7 eV on Mn), with Löwdin's projections of the states", "program": "our DFT code", "known_error": "In our tests on eleven compounds of Cr to Ni, VASP's U, which acts on other orbitals than our DFT code's, gave the d states 1 to 9 points more of the valence edge, in one made the lowest empty state another band's, and moved the d states' centre up by up to 0.4 eV and the anion's p down by up to 0.6 in the five where those were compared, while another choice of orbitals often changes a share by 10 to 60% of itself."}, "notes": ["Our DFT code projects the states on free atoms' orbitals, made orthogonal by Löwdin's method, and our own script averages over energy, so counts and shares are approximate.", "A shell's centre is the mean energy of the middle 80% of its filled states, over all its element's atoms, and its marks are the means around their 10% and 90% points. Its count includes its share of the bonds, so a formally empty shell has one too.", "What a shell has below the lowest energy that is counted, as in the 2s bands of N, O and F, is left out, so its count can be short.", "Energies are from the valence-band top, and states are counted down to −12 eV. A shell may have gaps between its marks, so its centre is a mean and needn't be a level. Weight in a distant band can pull a mark far out, and the centre too.", "The U lowers the filled states of the shell that it acts on and raises the empty ones, so these figures depend on its size.", "The shares of the highest filled and the lowest empty state are means over any states that are degenerate with them. Those within 0.3 eV can differ, since a flatter band nearby can outweigh that state.", "The remaining notes are on the crystal's structure and ground state.", "In our tests on oxides of divalent Mn or Ni, the gap in r²SCAN with a U was mostly too narrow, by up to 1.8 eV.", "r²SCAN+U can choose the wrong magnetic order, or give one to a crystal that really has none."], "caution": "Some of these results are doubtful; see the notes after them.", "structure": {"cell": {"a": 12.446, "b": 11.942, "c": 6.082, "beta": 118.1}, "sites": [["Na", "4e", 0, 0.0621, 0.25], ["Na", "4e", 0, 0.8049, 0.25], ["Na", "8f", 0.1037, 0.4263, 0.7281], ["Na", "8f", 0.1987, 0.2045, 0.2605], ["Mn", "4e", 0, 0.3191, 0.25], ["Mn", "8f", 0.2114, 0.0789, 0.743], ["O", "8f", 0.1021, 0.3855, 0.0981], ["O", "8f", 0.1138, 0.2142, 0.533], ["O", "8f", 0.1615, 0.0574, 0.0146]], "relaxed_in": "r²SCAN+U (U = 1.7 eV on Mn)", "starting_structure": "a calculated one from the Materials Project"}, "values": {"filled_shells": {"Mn 3d": {"electrons_per_atom": 5.2, "centre_eV": -2.22, "lower_mark_eV": -4.1, "upper_mark_eV": -0.2}, "O 2p": {"electrons_per_atom": 5.3, "centre_eV": -2.57, "lower_mark_eV": -4.1, "upper_mark_eV": -0.5}}, "shares_within_0.3_eV_of_the_valence_band_top_percent": {"Mn 3d": 48, "O 2p": 47, "the rest": 5}, "shares_within_0.3_eV_of_the_conduction_band_bottom_percent": {"O 2p": 5, "Mn 3d": 2, "the rest": 92}, "shares_of_the_highest_filled_state_percent": {"O 2p": 49, "Mn 3d": 46, "the rest": 4}, "shares_of_the_lowest_empty_state_percent": {"Mn 3d": 2, "O 2p": 2, "the rest": 97}}, "ground_state": {"method": "r²SCAN+U", "program": "our DFT code", "energy_above_hull_meV_per_atom": 0, "magnetic_order": "antiferromagnetic"}, "notes_on_the_results": {"notes": ["The rest of the states lies in shells that aren't named, such as most elements' outer s, or in no orbital, as between the atoms. At the conduction-band bottom it is so large that the named shells are a poor description. Most metals' empty p shells aren't projected on, so their neighbours' counts and shares take in part of that weight."]}, "run_times": {"this_property": ["Our DFT code, r²SCAN+U single point with density of states (60 atoms, 36 k-points, 225-point k-mesh for the density of states, spin-polarised): 7.2 min on 16 vCPUs (AMD EPYC)."]}}